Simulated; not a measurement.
{"series": "Knocking Si, kicked with any ligands of its own, off Si₀.₅Ge₀.₅(100)-(2×1), with one H on each dimer atom, along the normal, after a modification (4 in the cell, or 3.3 per nm²)", "what_changes": "the modifier, and with it the site", "about": "These values are gathered from the members' own records, and the series may have further members that aren't given here. A pair of members is compared in the methods that have both. The methods disagree on it if two put it in opposite orders, each by more than any stated margin, and it's otherwise too close to tell if one is within that margin. Signs are counted likewise. A percentage is null where the mean size is within the margin. Agreement between methods doesn't show that they're right.", "quantities": [{"quantity": "the least kick that takes it off, in eV", "methods_and_checks": ["Molecular dynamics in r²SCAN in VASP, on few k-points, with each threshold found to within 3%. Where surfaces are compared, each has one site, chosen for its few bonds to the host, and beside a foreign atom if any is. It needn't be the easiest site. A group's atoms all get the same velocity, and the threshold for a recoil of just one of them could be quite different. A sample was searched again in other functionals. Three thresholds in r²SCAN were checked against electron-beam damage. A threshold's largest part is the energy to free an atom, which was checked by 24 elements' cohesive energies, without zero-point or spin–orbit terms. In r²SCAN those are a mean of 0.36 eV (6%) off, and the differences between elements 0.51 eV (25%), of which 94% have the right sign. The three thresholds meet the marks that were set beforehand, and those differences miss theirs, of 20%. Neither check has a surface of this sort, so it's unchecked."], "members": [{"member": "H replaced by Cl: SiCl from atom 68, with 3 bonds to Ge", "r²SCAN": 7.84, "PBEsol": 7.7, "RPBE": 6.46}, {"member": "H replaced by F: SiF from atom 68, with 3 bonds to Ge", "note": "After a weaker kick it comes back while moving fast sideways, and might then bounce off.", "r²SCAN": 7.31}, {"member": "added HCl: SiCl₃ from atom 62, with 1 bond to Ge", "r²SCAN": 3.97}, {"member": "added HF: SiF₃ from atom 70, with 1 bond to Ge", "r²SCAN": 4.4, "PBEsol": 4.16, "RPBE": 3.4}, {"member": "added O: SiH from atom 70, with 3 bonds to Ge and O", "r²SCAN": 15.2}], "agreement": {"margin": 0.3, "all methods": {"on_each_member's_sign": {"agree": 2, "disagree": 0}, "on_each_pair's_order": {"agree": 1, "disagree": 0}}, "PBEsol against r²SCAN": {"on_each_member's_sign": {"agree": 2, "disagree": 0}, "on_each_pair's_order": {"agree": 1, "disagree": 0}, "mean_difference": -0.19, "mean_absolute_difference_as_percent_of_the_mean_size": 3.1, "mean_absolute_difference_in_changes_between_members_as_percent_of_their_mean_size": 2.9}, "RPBE against r²SCAN": {"on_each_member's_sign": {"agree": 2, "disagree": 0}, "on_each_pair's_order": {"agree": 1, "disagree": 0}, "mean_difference": -1.19, "mean_absolute_difference_as_percent_of_the_mean_size": 19.4, "mean_absolute_difference_in_changes_between_members_as_percent_of_their_mean_size": 11.0}}}, {"quantity": "the frozen removal energy, in eV", "methods_and_checks": ["In VASP, on few k-points. The energy to take the kicked atoms far away with every atom frozen, theirs and the slab's, as single points on the r²SCAN structure. The slab and the free atoms are each neutral, and each the lowest that a few starting spins led to. The other methods start from r²SCAN's electronic states, and only rVV10 has long-range dispersion. Nothing relaxes, so it's more than a desorption energy. It can't be measured."], "members": [{"member": "H replaced by Cl: SiCl from atom 68, with 3 bonds to Ge", "r²SCAN": 5.85, "r²SCAN+rVV10": 6.08, "PBEsol": 5.8, "RPBE": 4.93, "HSE06": 5.91}, {"member": "H replaced by F: SiF from atom 68, with 3 bonds to Ge", "r²SCAN": 5.85, "r²SCAN+rVV10": 6.02, "PBEsol": 5.8, "RPBE": 4.96, "HSE06": 5.91}, {"member": "added HCl: SiCl₃ from atom 62, with 1 bond to Ge", "r²SCAN": 2.74, "r²SCAN+rVV10": 3.05, "PBEsol": 2.81, "RPBE": 2.13, "HSE06": 2.67}, {"member": "added HF: SiF₃ from atom 70, with 1 bond to Ge", "r²SCAN": 3.01, "r²SCAN+rVV10": 3.21, "PBEsol": 3.06, "RPBE": 2.53, "HSE06": 2.98}, {"member": "added O: SiH from atom 70, with 3 bonds to Ge and O", "r²SCAN": 10.91, "r²SCAN+rVV10": 11.06, "PBEsol": 10.57, "RPBE": 9.42, "HSE06": 11.23}], "agreement": {"margin": 0.1, "all methods": {"on_each_member's_sign": {"agree": 5, "disagree": 0}, "on_each_pair's_order": {"agree": 9, "disagree": 0, "too_close_to_tell": 1}}, "r²SCAN+rVV10 against r²SCAN": {"on_each_member's_sign": {"agree": 5, "disagree": 0}, "on_each_pair's_order": {"agree": 9, "disagree": 0, "too_close_to_tell": 1}, "mean_difference": 0.212, "mean_absolute_difference_as_percent_of_the_mean_size": 3.7, "mean_absolute_difference_in_changes_between_members_as_percent_of_their_mean_size": 2.0}, "PBEsol against r²SCAN": {"on_each_member's_sign": {"agree": 5, "disagree": 0}, "on_each_pair's_order": {"agree": 9, "disagree": 0, "too_close_to_tell": 1}, "mean_difference": -0.064, "mean_absolute_difference_as_percent_of_the_mean_size": 2.0, "mean_absolute_difference_in_changes_between_members_as_percent_of_their_mean_size": 4.8}, "RPBE against r²SCAN": {"on_each_member's_sign": {"agree": 5, "disagree": 0}, "on_each_pair's_order": {"agree": 9, "disagree": 0, "too_close_to_tell": 1}, "mean_difference": -0.878, "mean_absolute_difference_as_percent_of_the_mean_size": 15.5, "mean_absolute_difference_in_changes_between_members_as_percent_of_their_mean_size": 12.1}, "HSE06 against r²SCAN": {"on_each_member's_sign": {"agree": 5, "disagree": 0}, "on_each_pair's_order": {"agree": 9, "disagree": 0, "too_close_to_tell": 1}, "mean_difference": 0.068, "mean_absolute_difference_as_percent_of_the_mean_size": 1.9, "mean_absolute_difference_in_changes_between_members_as_percent_of_their_mean_size": 4.5}}}]}